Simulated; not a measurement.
{"formula": "CsC2N5", "space_group": "C2/c", "property": "phonon spectrum", "method": {"name": "harmonic phonons by finite displacements in r²SCAN", "program": "The DFT code for the forces and phonopy 4.13 for the interpolation, with our own scripts for the force constants and sums", "known_error": "In our tests of r²SCAN on insulators without moments, the highest optical frequency at Γ, without any longitudinal shift, was typically 1.3% from the measured one (91 crystals) and the entropy at 298 K 1.2% (62), with nine in ten within about 6 and 4%, but one soft polar mode was 30% too low."}, "notes": ["The force constants are from frozen waves at 6 distinct wavevectors, on a superlattice that is at least 13 Å across.", "The LO–TO splitting is from Born charges and ε∞ found by perturbation theory with r²SCAN.", "The optical frequencies at Γ are without the shift of the longitudinal modes.", "The sums over the modes are given whether or not the crystal survives to each temperature, and leave out anharmonicity and thermal expansion.", "An instability between the calculated wavevectors could be missed, as could a weak one to a uniform strain.", "The Debye temperature is that of a Debye spectrum with the same mean frequency, and can lie far from the usual one, which rests on the sound waves.", "Wavevectors q are in the reciprocal axes of the conventional cell. After ≡ comes the shortest equivalent one.", "The remaining notes are on the crystal's structure and ground state.", "The gap in r²SCAN is typically 20 to 30% too narrow, by our tests."], "caution": "Some of these results are doubtful; see the notes after them.", "structure": {"cell": {"a": 8.424, "b": 11.095, "c": 6.908, "beta": 120.76}, "sites": [["Cs", "4e", 0, 0.1122, 0.25], ["C", "4e", 0, 0.5779, 0.25], ["C", "4e", 0, 0.7052, 0.25], ["N", "4e", 0, 0.8095, 0.25], ["N", "8f", 0.0871, 0.3981, 0.2758], ["N", "8f", 0.147, 0.4894, 0.7937]], "relaxed_in": "r²SCAN", "starting_structure": "a measured one from the Crystallography Open Database"}, "values": {"has_imaginary_modes": false, "highest_frequency_cm-1": 2301, "optical_frequencies_at_gamma_cm-1": [44, 52, 56, 62, 66, 68, 78, 81, 91, 91, 97, 98, 107, 113, 136, 201, 202, 210, 212, 528, 528, 571, 571, 610, 611, 748, 748, 752, 756, 1056, 1059, 1061, 1062, 1082, 1084, 1164, 1164, 1208, 1209, 1369, 1371, 1427, 1429, 2296, 2297], "highest_longitudinal_frequency_at_gamma_cm-1": 2301, "frequencies_at_zone_boundary_cm-1": {"q = (1/2, 1/2, 0)": [30, 47, 51, 53, 57, 60, 64, 66, 71, 76, 76, 88, 88, 97, 101, 104, 116, 131, 203, 204, 209, 212, 528, 529, 571, 572, 610, 611, 748, 748, 752, 756, 1055, 1059, 1061, 1062, 1082, 1084, 1164, 1165, 1208, 1209, 1369, 1373, 1427, 1428, 2297, 2298], "q = (1, 0, 0) ≡ (0, 1, 0)": [31, 38, 44, 45, 51, 52, 59, 60, 63, 73, 78, 86, 93, 97, 98, 103, 112, 139, 199, 206, 206, 214, 527, 530, 571, 572, 611, 612, 748, 748, 752, 756, 1055, 1059, 1061, 1061, 1082, 1087, 1164, 1164, 1209, 1210, 1369, 1372, 1427, 1429, 2297, 2300], "q = (0, 0, 1/2)": [32, 32, 38, 38, 58, 58, 70, 70, 76, 76, 91, 91, 96, 96, 101, 101, 120, 120, 206, 206, 213, 213, 529, 529, 571, 571, 611, 611, 748, 748, 754, 754, 1058, 1058, 1061, 1061, 1083, 1083, 1164, 1164, 1209, 1209, 1370, 1370, 1428, 1428, 2296, 2296], "q = (1/2, 1/2, 1/2)": [36, 41, 41, 50, 61, 62, 66, 67, 76, 79, 86, 86, 90, 98, 102, 104, 120, 121, 201, 204, 211, 213, 528, 529, 571, 572, 610, 611, 748, 748, 754, 754, 1057, 1058, 1061, 1061, 1083, 1083, 1164, 1164, 1209, 1209, 1371, 1371, 1428, 1428, 2297, 2297], "q = (1, 0, 1/2)": [41, 41, 47, 47, 56, 56, 66, 66, 67, 67, 89, 89, 94, 94, 104, 104, 117, 117, 207, 207, 207, 207, 529, 529, 571, 571, 611, 611, 748, 748, 754, 754, 1057, 1057, 1061, 1061, 1084, 1084, 1164, 1164, 1209, 1209, 1371, 1371, 1428, 1428, 2297, 2297]}, "dispersion_cm-1": {"(ζ, 0, 0)": {"ζ = 0": [0, 0, 0, 44, 52, 57, 62, 66, 68, 79, 86, 91, 91, 97, 99, 113, 128, 136, 202, 204, 212, 212, 528, 529, 571, 571, 610, 611, 747, 749, 752, 756, 1056, 1059, 1061, 1062, 1082, 1084, 1163, 1165, 1208, 1209, 1369, 1375, 1427, 1429, 2296, 2297], "ζ = 1/2*": [31, 33, 46, 53, 57, 57, 61, 65, 68, 73, 80, 92, 94, 95, 100, 107, 115, 130, 203, 206, 207, 213, 528, 529, 571, 572, 611, 611, 748, 748, 752, 756, 1055, 1059, 1061, 1062, 1082, 1085, 1164, 1165, 1208, 1209, 1369, 1374, 1427, 1429, 2296, 2297], "ζ = 1": [31, 38, 44, 45, 51, 52, 59, 60, 63, 73, 78, 86, 93, 97, 98, 103, 112, 139, 199, 206, 206, 214, 527, 530, 571, 572, 611, 612, 748, 748, 752, 756, 1055, 1059, 1061, 1061, 1082, 1087, 1164, 1164, 1209, 1210, 1369, 1372, 1427, 1429, 2297, 2300]}, "(0, ζ, 0)": {"ζ = 0": [0, 0, 0, 44, 52, 57, 62, 66, 68, 78, 81, 91, 97, 99, 107, 113, 115, 137, 201, 202, 210, 212, 528, 528, 571, 571, 611, 611, 747, 749, 752, 756, 1056, 1059, 1061, 1062, 1082, 1084, 1163, 1164, 1208, 1210, 1369, 1371, 1427, 1429, 2297, 2301], "ζ = 1/2*": [9, 21, 43, 52, 54, 60, 63, 65, 69, 77, 79, 85, 94, 98, 98, 104, 113, 138, 199, 204, 208, 213, 528, 529, 571, 572, 610, 613, 748, 748, 752, 756, 1055, 1059, 1061, 1061, 1082, 1085, 1163, 1164, 1208, 1210, 1369, 1372, 1427, 1429, 2298, 2300], "ζ = 1": [31, 38, 44, 45, 51, 52, 59, 60, 63, 73, 78, 86, 93, 97, 98, 103, 112, 139, 199, 206, 206, 214, 527, 530, 571, 572, 611, 612, 748, 748, 752, 756, 1055, 1059, 1061, 1061, 1082, 1087, 1164, 1164, 1209, 1210, 1369, 1372, 1427, 1429, 2297, 2300]}, "(0, 0, ζ)": {"ζ = 0": [0, 0, 0, 44, 52, 57, 66, 68, 72, 80, 87, 91, 91, 97, 99, 113, 116, 136, 201, 202, 212, 222, 528, 530, 571, 571, 610, 611, 747, 749, 753, 756, 1056, 1059, 1061, 1062, 1082, 1084, 1163, 1164, 1208, 1209, 1369, 1372, 1427, 1429, 2296, 2297], "ζ = 1/4*": [16, 23, 33, 44, 49, 60, 66, 70, 72, 80, 86, 91, 93, 97, 100, 108, 115, 131, 202, 204, 211, 219, 529, 530, 571, 571, 610, 611, 748, 748, 753, 755, 1056, 1059, 1061, 1062, 1082, 1083, 1164, 1164, 1208, 1209, 1370, 1371, 1427, 1428, 2296, 2296], "ζ = 1/2": [32, 32, 38, 38, 58, 58, 70, 70, 76, 76, 91, 91, 96, 96, 101, 101, 120, 120, 206, 206, 213, 213, 529, 529, 571, 571, 611, 611, 748, 748, 754, 754, 1058, 1058, 1061, 1061, 1083, 1083, 1164, 1164, 1209, 1209, 1370, 1370, 1428, 1428, 2296, 2296]}}, "density_of_states": {"bin_width_cm-1": 200, "percent_of_modes": [38, 8, 8, 12, 0, 17, 8, 4, 0, 0, 0, 4]}, "mean_frequency_cm-1": 624, "mean_frequency_by_element_cm-1": {"Cs": 56, "C": 854, "N": 646}, "debye_temperature_of_the_mean_frequency_K": 1197, "widest_gap_cm-1": 867, "branch_groups": [{"branches": 18, "range_cm-1": [0, 139], "kinetic_energy_percent": {"N": 55, "Cs": 33, "C": 11}}, {"branches": 4, "range_cm-1": [199, 222], "kinetic_energy_percent": {"N": 72, "C": 28}}, {"branches": 2, "range_cm-1": [527, 530], "kinetic_energy_percent": {"C": 68, "N": 32}}, {"branches": 2, "range_cm-1": [571, 572], "kinetic_energy_percent": {"C": 73, "N": 27}}, {"branches": 2, "range_cm-1": [610, 613], "kinetic_energy_percent": {"N": 75, "C": 25}}, {"branches": 4, "range_cm-1": [747, 756], "kinetic_energy_percent": {"N": 72, "C": 28}}, {"branches": 4, "range_cm-1": [1055, 1062], "kinetic_energy_percent": {"N": 95}}, {"branches": 2, "range_cm-1": [1082, 1087], "kinetic_energy_percent": {"N": 96}}, {"branches": 2, "range_cm-1": [1163, 1165], "kinetic_energy_percent": {"N": 98}}, {"branches": 2, "range_cm-1": [1208, 1210], "kinetic_energy_percent": {"N": 100}}, {"branches": 2, "range_cm-1": [1369, 1375], "kinetic_energy_percent": {"C": 59, "N": 41}}, {"branches": 2, "range_cm-1": [1427, 1429], "kinetic_energy_percent": {"C": 80, "N": 20}}, {"branches": 2, "range_cm-1": [2296, 2301], "kinetic_energy_percent": {"C": 63, "N": 37}}], "zero_point_energy_meV_per_atom": 116.1, "vibrational_free_energy_meV_per_atom": {"50 K": 115, "100 K": 111, "200 K": 96, "298 K": 76, "600 K": -16, "1000 K": -185}, "vibrational_entropy_J_per_K_mol_atoms": {"50 K": 4.6, "100 K": 10.3, "200 K": 17.7, "298 K": 23.0, "600 K": 34.9, "1000 K": 45.7}, "isochoric_heat_capacity_J_per_K_mol_atoms": {"50 K": 6.5, "100 K": 9.5, "200 K": 12.1, "298 K": 14.5, "600 K": 19.6, "1000 K": 22.4}, "isochoric_specific_heat_at_298_K_J_per_g_K": 0.51, "mean_on_site_force_constant_N_per_m": {"Cs": 29, "C": 841, "N": 580}, "rms_displacement_along_one_axis_at_298_K_Å": null, "rms_displacement_along_one_axis_at_0_K_Å": null, "rms_displacement_by_axis_at_298_K_Å": null}, "ground_state": {"method": "r²SCAN", "program": "dft", "energy_above_hull_meV_per_atom": 246, "magnetic_order": "none"}, "notes_on_the_results": {"notes": ["No mode is imaginary at the wavevectors that were calculated. Between them the interpolation dips to 6i cm⁻¹ in a few modes, which is probably its own error. Calculated directly at q = (0, 1/3, 0), where it gave 6i, the lowest mode is 11 cm⁻¹.", "The zone's boundary is listed only where a wave doubles the cell. The softest mode there has 84% of its kinetic energy on Cs and 13% on N, and moves the atoms mostly along c. Cs moves furthest.", "The displacements are unsettled and may be far off, and the sums at 50 to 200 K are less sure than the rest, since they rest on the longest waves, which the interpolation makes too soft.", "The dispersion's lines are in the reciprocal axes of the conventional cell, and run from Γ up to the wave that doubles the primitive cell. A point with * is interpolated, which is least sure for the lowest branches, and can make a real mode imaginary. At ζ = 0 the longitudinal modes have their shift for that direction. Here the interpolation may well make the lowest modes too soft."]}, "run_times": {"this_property": ["r²SCAN single point, 116 runs: from 14 s (16 atoms, 32 k-points) to 37 s (32 atoms, 16 k-points) on 4 vCPUs (AMD EPYC), summing to 45 min.", "r²SCAN single point, 14 runs (96 atoms, 10 k-points): 25 to 34 s each on 16 vCPUs (AMD EPYC), summing to 6.4 min.", "r²SCAN DFPT permittivity and Born charges with their ground state (16 atoms, 36 k-points, further k-points of its own for the field's response): 13 s on 16 vCPUs (AMD EPYC).", "phonopy, phonon spectrum and thermal properties from given force constants (16 atoms): 4 s on 4 vCPUs (AMD EPYC).", "phonopy, phonon density of states from given force constants (16 atoms): 2 s on 4 vCPUs (AMD EPYC).", "phonopy, phonon dispersion from given force constants (16 atoms): 2 s on 4 vCPUs (AMD EPYC).", "Together these used 4.8 vCPU-hours."]}}